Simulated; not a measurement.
{"formula": "Sr5Ca2", "space_group": "C2/m", "property": "magnetic moments under pressure", "method": {"name": "r²SCAN, from cells of slightly less and more volume with the shape and atoms relaxed, at 0 K", "program": "dft", "known_error": "In our tests of r²SCAN on three strongly magnetic metals, the net moment's fall with pressure was within 12% of the measured one in two of them, but three times too small in YFe₂, and in 29 crystals whose d ln m/d ln V was 1 or more, another meta-GGA found no magnetic order in half, and typically differed by a factor of two in the rest."}, "caution": "The crystal's structure or ground state is in some doubt; see the notes after the results.", "structure": {"cell": {"a": 13.336, "b": 5.924, "c": 9.414, "beta": 97.91}, "sites": [["Sr", "2a", 0, 0, 0], ["Sr", "4i", 0.1404, 0, 0.4293], ["Sr", "4i", 0.286, 0, 0.8572], ["Ca", "4i", 0.4285, 0, 0.29]], "relaxed_in": "r²SCAN", "starting_structure": "a calculated one from the Alexandria database"}, "values": {"log_moment_slope_with_log_volume": 2.55, "hydrostatic_bulk_modulus_GPa": 13.3}, "ground_state": {"method": "r²SCAN", "program": "dft", "energy_above_hull_meV_per_atom": 25, "magnetic_order": "ferromagnetic", "kind_of_order_is_decided_in_this_method": false}, "notes_on_the_results": {"notes": ["With 2% less and more volume (steps of 0.02 in ln V), and the shape and atoms relaxed, in the same magnetic order, the pressure changes by +0.27 and −0.26 GPa, which is a bulk modulus of 13.3 GPa. Each 1% of volume changes a by 0.35%, b by 0.31% and c by 0.33%, and the angles too.", "The integral of the spin density's size, which is 0.20 μB per atom, changes by −4.74% when squeezed and by +5.46% when stretched, so d ln m/d ln V is 2.55. The net moment changes by −0.019 and +0.020 μB per formula unit.", "The remaining notes are on the crystal's structure and ground state.", "The magnetic order is undecided, since the lowest states are too close to rank with confidence. DFT often gives a metal weak moments that the real one lacks, so this one's may not be real."]}, "run_times": {"this_property": ["r²SCAN relaxation in a fixed cell, 9 runs (7 atoms, 240 k-points, spin-polarised): from 39 s (1 step) to 75 s (2 steps) on 16 vCPUs (AMD EPYC), summing to 8.3 min."]}}